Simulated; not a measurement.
{"formula": "YSc2Zn", "space_group": "Immm", "property": "orbital make-up of the electronic states", "method": {"name": "r²SCAN, with Löwdin's projections of the states", "program": "our DFT code", "known_error": "In our tests on 61 crystals, our DFT code and VASP agreed within 0.05 eV on a centre and 1 point on a share nine times in ten, but another choice of orbitals often changes a share by 10 to 60% of itself, and typically moves a centre by 0.1 eV, or by 0.3 for an early metal's d and 0.7 for a metal's p."}, "notes": ["Our DFT code projects the states on free atoms' orbitals, made orthogonal by Löwdin's method, and our own script averages over energy, so counts and shares are approximate.", "A shell's centre is the mean energy of the middle 80% of its filled states, over all its element's atoms, and its marks are the means around their 10% and 90% points. Its count includes its share of the bonds, so a formally empty shell has one too.", "In our tests against measurement (in arXiv:1505.05245 and arXiv:2007.11150), r²SCAN put the d states of Zn and Cd 1.6 to 3.2 eV too high.", "Energies are from the Fermi level, and states are counted down to −17 eV. A shell may have gaps between its marks, so its centre is a mean and needn't be a level. Weight in a distant band can pull a mark far out, and the centre too.", "Densities of states are of both spins, and are converged to about 5%, except beside narrow peaks and in dips. Those at the Fermi level are averaged over about 0.1 eV, so beside a steep edge they take in its tail.", "The rest of the states lies in shells that aren't named, such as most elements' outer s, or in no orbital, as between the atoms. Most metals' empty p shells aren't projected on, so their neighbours' counts and shares take in part of that weight.", "The d shells of Y and Sc are wide enough to take in part of the neighbours' states, so their weight in the filled states and at the Fermi level can be too high."], "values": {"filled_shells": {"Y 4d": {"electrons_per_atom": 2.4, "centre_eV": -1.27, "lower_mark_eV": -3.7, "upper_mark_eV": -0.2}, "Sc 3d": {"electrons_per_atom": 1.9, "centre_eV": -0.83, "lower_mark_eV": -2.5, "upper_mark_eV": -0.1}, "Zn 3d": {"electrons_per_atom": 9.9, "centre_eV": -7.1, "lower_mark_eV": -7.2, "upper_mark_eV": -7.0}}, "states_at_the_fermi_level_per_eV_per_atom": 1.06, "mean_states_per_eV_per_atom_in_ranges_from_the_fermi_level": {"−1.5 to 0 eV": 1.01, "−0.3 to 0 eV": 1.27, "0 to 0.3 eV": 1.16, "0 to 1.5 eV": 1.02}, "shares_at_the_fermi_level_percent": {"Sc 3d": 55, "Y 4d": 28, "the rest": 16}, "states_at_the_fermi_level_per_eV_per_atom_of_its_element": {"Y 4d": 1.18, "Sc 3d": 1.17, "Zn 3d": 0.02}}, "structure": {"cell": {"a": 3.485, "b": 5.057, "c": 10.795}, "sites": [["Y", "2a", 0, 0, 0], ["Sc", "4j", 0.5, 0, 0.2874], ["Zn", "2c", 0.5, 0.5, 0]], "relaxed_in": "r²SCAN", "starting_structure": "a calculated one from the Alexandria database"}, "ground_state": {"method": "r²SCAN", "program": "our DFT code", "energy_above_hull_meV_per_atom": 48, "magnetic_order": "none"}, "notes_on_the_results": {"notes": ["Within 1.5 eV of the Fermi level the density of states, per eV and atom and averaged over about 0.1 eV, is highest (1.99) at the upper end of that range. Within 1.5 eV of the Fermi level it is lowest (0.51) at the lower end of that range."]}, "run_times": {"this_property": ["Our DFT code, r²SCAN single point with density of states (4 atoms, 11×11×11 k-mesh, 20×20×20 k-mesh for the density of states): 19 s on 16 vCPUs (AMD EPYC)."]}}